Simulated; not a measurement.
{"formula": "C14H10IN3O2", "space_group": "P-1", "property": "relaxed structure and formation energy", "method": {"name": "r²SCAN+rVV10", "program": "dft", "known_error": "On molecular and organic crystals with hydrogen in our tests, none with a Hubbard U, it put 14 formation energies 0.1 eV per atom below their measured enthalpies, and made volumes 5% too small, on average. Its competing phases and elements may have used any of our builds. Put on one zero, their energies agreed within 0.13 meV per atom in nine of ten, but about one magnetic run in fifty ended in another state."}, "notes": ["The values with spin–orbit coupling rest on a further run, with no atom moved. All the others leave it out.", "The hull is built from a list of measured and predicted phases of these elements, in the same method. Most of those were relaxed by a learned potential and then loosely by DFT, which in a few left the potential's cell as it was.", "The formation energy leaves out zero-point energy, which matters with so much hydrogen.", "The cohesive energy is relative to free atoms, and not to free molecules.", "An organic compound can lie far above the hull and still keep, since its bonds change only over high barriers.", "The groups are judged by their atoms' distances, and leave out bonds to metals.", "A label such as C1 counts that element's sites, in the structure's order.", "The formation energy is relative to graphite, H₂ molecules, O₂ molecules, N₂ molecules and solid I₂.", "Our list of phases has no other structure of this formula, so none was compared.", "In a crystal of molecules, the gap in r²SCAN+rVV10 was typically 35 to 45% narrower than by G₀W₀ in our tests."], "values": {"formation_energy_eV_per_atom": 0.055, "energy_above_hull_meV_per_atom": 423, "cohesive_energy_eV_per_atom": 5.04, "band_gap_eV": 2.17, "gap_is_direct": true, "least_direct_gap_eV": 2.17, "density_g_per_cm3": 1.95, "volume_Å3_per_atom": 10.77, "magnetic_order": "none", "formation_energy_with_spin_orbit_eV_per_atom": 0.056, "band_gap_with_spin_orbit_eV": 2.13, "least_direct_gap_with_spin_orbit_eV": 2.13, "covalent_groups_of_non_metals_per_formula_unit": {"C14H10IN3O2": 1}, "dimensions_of_bonding": 0, "is_polar": false, "nearest_neighbours_Å": {"C–H": 1.08, "O–N": 1.23, "C–N": 1.29, "C–C": 1.38, "C–I": 2.11}, "neighbours": {"C1, C4, C6, C7, C8, C9, C11 and C12": "1 H at 1.08 to 1.09 Å and 2 C at 1.38 to 1.40 Å (C–C–C 118 to 122°)", "C2 and C14": "3 C at 1.40 to 1.45 Å", "C3 and C13": "1 H at 1.09 Å, 1 N at 1.29 Å and 1 C at 1.45 Å (N–C–C 121 to 123°)", "C5": "2 C at 1.39 and 1.40 Å (121° apart) and 1 I at 2.11 Å", "C10": "2 C at 1.38 and 1.39 Å and 1 N at 1.46 Å", "H1, H2, H3, H4, H5, H6, H7, H8, H9 and H10": "1 C at 1.08 to 1.09 Å", "O1 and O2": "1 N at 1.23 Å", "N1 and N3": "1 C at 1.29 Å and 1 N at 1.38 Å (C–N–N 112 to 113°)", "N2": "2 O at 1.23 Å (124° apart) and 1 C at 1.46 Å", "I": "1 C at 2.11 Å"}, "lowest_mixture_of_other_formulas": [{"formula": "C", "share_of_atoms": 0.433}, {"formula": "NH4CH2O2N", "space_group": "Ibam", "share_of_atoms": 0.367, "formation_energy_eV_per_atom": -0.731, "structure_is_from": "the Materials Project"}, {"formula": "NH4I", "space_group": "P4/nmm", "share_of_atoms": 0.2, "formation_energy_eV_per_atom": -0.499, "structure_is_from": "the Materials Project"}], "energy_above_that_mixture_meV_per_atom": 423}, "structure": {"cell": {"a": 7.084, "b": 7.223, "c": 13.669, "alpha": 97.86, "beta": 99.88, "gamma": 106.98}, "sites": [["C", "2i", 0.0355, 0.0753, 0.2578], ["C", "2i", 0.0416, 0.2134, 0.1943], ["C", "2i", 0.0787, 0.8498, 0.9087], ["C", "2i", 0.147, 0.1283, 0.3565], ["C", "2i", 0.1663, 0.4089, 0.2346], ["C", "2i", 0.2058, 0.5455, 0.6292], ["C", "2i", 0.2149, 0.4217, 0.6974], ["C", "2i", 0.2671, 0.3242, 0.3949], ["C", "2i", 0.2769, 0.4651, 0.3344], ["C", "2i", 0.313, 0.7458, 0.6617], ["C", "2i", 0.3285, 0.4976, 0.7958], ["C", "2i", 0.4302, 0.8255, 0.7586], ["C", "2i", 0.4383, 0.2297, 0.0705], ["C", "2i", 0.4395, 0.6994, 0.8269], ["H", "2i", 0.0589, 0.0754, 0.7748], ["H", "2i", 0.0548, 0.7465, 0.9602], ["H", "2i", 0.1167, 0.4885, 0.5528], ["H", "2i", 0.1441, 0.0193, 0.4038], ["H", "2i", 0.1324, 0.2657, 0.6729], ["H", "2i", 0.3335, 0.3997, 0.8491], ["H", "2i", 0.3548, 0.3664, 0.4724], ["H", "2i", 0.3702, 0.6172, 0.3643], ["H", "2i", 0.4549, 0.3331, 0.0186], ["H", "2i", 0.4892, 0.0179, 0.2191], ["O", "2i", 0.2047, 0.7993, 0.5025], ["O", "2i", 0.3832, 0.0544, 0.6194], ["N", "2i", 0.212, 0.0226, 0.9394], ["N", "2i", 0.3, 0.8761, 0.5897], ["N", "2i", 0.3113, 0.0539, 0.0396], ["I", "2i", 0.1959, 0.6325, 0.1481]], "relaxed_in": "r²SCAN+rVV10", "before_relaxation": {"source": "a measured one from the Crystallography Open Database", "space_group": "P-1", "cell": {"a": 7.297, "b": 7.324, "c": 13.794, "alpha": 97.41, "beta": 100.41, "gamma": 107.59}, "sites": [["C", "2i", 0.0348, 0.0752, 0.2553], ["C", "2i", 0.0397, 0.2117, 0.1929], ["C", "2i", 0.0812, 0.8499, 0.9094], ["C", "2i", 0.1456, 0.1273, 0.3532], ["C", "2i", 0.1637, 0.4053, 0.2336], ["C", "2i", 0.208, 0.552, 0.6311], ["C", "2i", 0.2181, 0.43, 0.6985], ["C", "2i", 0.265, 0.3206, 0.3921], ["C", "2i", 0.274, 0.4599, 0.3326], ["C", "2i", 0.3155, 0.7494, 0.6637], ["C", "2i", 0.3327, 0.5045, 0.796], ["C", "2i", 0.4326, 0.8291, 0.7594], ["C", "2i", 0.4342, 0.2245, 0.071], ["C", "2i", 0.4433, 0.7046, 0.8271], ["H", "2i", 0.047, 0.0568, 0.7702], ["H", "2i", 0.0636, 0.7616, 0.9545], ["H", "2i", 0.1301, 0.5026, 0.5643], ["H", "2i", 0.1404, 0.0315, 0.3939], ["H", "2i", 0.1463, 0.2942, 0.6783], ["H", "2i", 0.3364, 0.4193, 0.8421], ["H", "2i", 0.3405, 0.3568, 0.4596], ["H", "2i", 0.3547, 0.592, 0.3592], ["H", "2i", 0.4465, 0.311, 0.025], ["H", "2i", 0.496, 0.0349, 0.2213], ["O", "2i", 0.2077, 0.8051, 0.5061], ["O", "2i", 0.3848, 0.0552, 0.6219], ["N", "2i", 0.2106, 0.0203, 0.94], ["N", "2i", 0.3031, 0.8797, 0.5922], ["N", "2i", 0.3103, 0.0501, 0.0406], ["I", "2i", 0.1935, 0.6275, 0.1483]]}}, "measured": ["Measured at 120 K: a = 7.297 Å, b = 7.324 Å, c = 13.794 Å, α = 97.41°, β = 100.41° and γ = 107.59° (Glidewell et al., Acta Crystallographica C, 2005; COD 2014909). The relaxed volume is 4.7% smaller. In the measured cell, the relaxed fractional coordinates put every atom but H within 0.06 Å of its measured place, and every H within 0.20 Å. A measured place of H is often rough, above all where it was found with X-rays, which hardly see H and put it too near the atom that it is bonded to."], "notes_on_the_results": {"notes": ["DFT reaches this structure both by itself and after a learned potential has taken the relaxation's first steps. No distortion of lower symmetry was looked for, except any that an order of spins or orbitals brings, so the crystal may be unstable against one.", "The strongest bonds, judged by their lengths, form separate C₁₄H₁₀O₂N₃I groups, and the shortest contact between those is H–H at 2.06 Å. Between atoms other than H it is C–N at 3.21 Å.", "No moments survive from a start with parallel spins.", "The band gap is direct, at a point near k = (0.32, 0.09, 0.13). The conduction bands are as low at the zone-boundary point k = (0.5, 0, 0), to within 0.01 eV. Here k is in the reciprocal axes of the conventional cell."]}, "run_times": {"relaxation_and_ground_state": ["The learned potential PET-MAD, first guess at the structure, which DFT may not use (60 atoms): 39 s on 4 vCPUs (AMD EPYC).", "r²SCAN+rVV10 single point, 3 runs (60 atoms, 18 k-points): from 7 s to 13 s (spin-polarised) on 16 vCPUs (AMD EPYC), summing to 33 s.", "r²SCAN+rVV10 relaxation, 5 runs (60 atoms): from 10 s (18 k-points, 2 steps) to 44 s (80 k-points, 2 steps) on 16 vCPUs, summing to 2.6 min.", "r²SCAN+rVV10 single point with band energies, 3 runs (60 atoms, 18 k-points): from 13 s (bands at 30 k-points) to 21 s (bands at 73 k-points) on 16 vCPUs (AMD EPYC), summing to 49 s.", "r²SCAN+rVV10+SOC single point with band energies (60 atoms, 18 k-points, bands at 16 k-points): 25 s on 16 vCPUs (AMD EPYC).", "Together these used 73 vCPU-minutes."]}}